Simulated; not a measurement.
{"formula": "EuAgBi", "space_group": "P6_3/mmc", "property": "electric field gradients and quadrupole couplings", "method": {"name": "r²SCAN+rVV10", "program": "dft", "known_error": "In our tests on 74 crystals, none a known magnet or with a U, 83 quadrupole couplings lay typically 10% from the measured ones, but small ones can be far off, and in four salts with nearly degenerate d orbitals Fe's Mössbauer splittings were mostly 1.6 to 3 times too large."}, "notes": ["The gradients are for atoms at rest. Vzz is the tensor's principal value of largest size. A coupling is the size of eQVzz/h, for the isotope's tabulated quadrupole moment Q (Stone, IAEA, INDC(NDS)-0833, 2021, and for Bi arXiv:2503.19488). The gradients are calculated with harder PAW data than usual, which can change the gradients at elements other than Bi by about a tenth.", "Spin–orbit coupling is left out, which can move the gradients at and beside Eu and Bi. In our tests it moved some heavy elements' by next to nothing, and Bi's in Bi₂Se₃ by over half.", "We haven't compared a gradient at Eu with measurement, so the known error doesn't cover it.", "The gradients are those of the magnetic state, whose order, uneven filling of the orbitals or slight distortion can give a site a gradient or an asymmetry that the structure's symmetry forbids. Where it makes a site's atoms differ, the largest is given. An NQR line leaves out the hyperfine field of that order, which would split it.", "The remaining notes are on the crystal's structure and ground state.", "A real form can lie above another if it is made at high pressure or temperature. DFT can also misrank two forms, as r²SCAN puts rutile above anatase, and hcp Co above bcc.", "r²SCAN can make the volume of a compound of divalent Eu 5% too small."], "caution": "Some of these results are doubtful; see the notes after them.", "values": {"sites": {"Eu": {"Vzz_1e21_V_per_m2": 1.1, "asymmetry": 0.0, "isotope": "151Eu", "quadrupole_coupling_size_MHz": 24.1, "highest_NQR_line_MHz": 7.23}, "Ag": {"Vzz_1e21_V_per_m2": 11.3, "asymmetry": 0.0}, "Bi": {"Vzz_1e21_V_per_m2": -33.3, "asymmetry": 0.0, "Vzz_axis": "along c", "isotope": "209Bi", "quadrupole_coupling_size_MHz": 340, "highest_NQR_line_MHz": 56.7}}}, "structure": {"cell": {"a": 4.874, "c": 8.095}, "sites": [["Eu", "2a", 0, 0, 0], ["Ag", "2c", "1/3", "2/3", 0.25], ["Bi", "2d", "1/3", "2/3", 0.75]], "relaxed_in": "r²SCAN+rVV10", "starting_structure": "a measured one from the Crystallography Open Database"}, "ground_state": {"method": "r²SCAN+rVV10", "program": "dft", "energy_above_hull_meV_per_atom": 16, "magnetic_order": "ferromagnetic"}, "notes_on_the_results": {"notes": ["By Löwdin's projections, Bi's p orbital along the axis of Vzz holds 1.41 electrons, and the two across it 1.26 each on average. These counts move charge from anions to cations, so they compare only between sites with like neighbours, and to about 0.03 electron. In our tests an imbalance of under 0.2 electron followed the gradient poorly.", "At Eu and Ag, a coarser mesh of k-points may change the gradient by up to a quarter, or by 0.04 × 10²¹ V/m² where it is small.", "The remaining notes are on the crystal's structure and ground state.", "The crystal lies 16 meV per atom above another structure of this formula, one built by analogy with a form of CaAgBi, in space group P6_3mc.", "r²SCAN puts europium's filled 4f states too high, which often closes a gap, and then makes its magnetic order unreliable. In that functional the crystal's electrons nearly fill whole bands, so the real one may well be a semiconductor.", "Spin–orbit coupling takes the ground state's density of states at the Fermi level from 0.16 to 0.28 per eV per atom.", "r²SCAN+rVV10 can choose the wrong magnetic order in a metal."]}, "run_times": {"this_property": ["r²SCAN+rVV10 single point with electric field gradients, 2 runs (6 atoms, spin-polarised, 800 eV cutoff): 88 s (1,352 k-points) and 2.5 min (2,890 k-points) on 16 vCPUs (AMD EPYC).", "r²SCAN+rVV10 single point (6 atoms, 600 k-points, spin-polarised): 67 s on 4 vCPUs (AMD EPYC).", "Together these used 68 vCPU-minutes."]}}